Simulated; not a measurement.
{"formula": "TaW14Mo", "space_group": "Cmmm", "property": "core-level shift in X-ray photoemission", "of": {"line": "Ta 4f", "reference": "tantalum, in space group 229"}, "method": {"name": "r²SCAN without spin–orbit coupling, with a core electron lifted to the Fermi level on one atom in a supercell of 48 atoms, and the valence electrons relaxed (ΔSCF). Our own script subtracts the reference crystal's result", "program": "VASP 6.6.1", "known_error": "In our tests on 43 lines of metals it missed the measured shifts by 0.3 eV on average, and Pd's and Pt's in intermetallics were about 0.6 too high."}, "notes": ["A positive shift is a higher binding energy than the reference's. The initial-state part is from the level's depth in the ground state, and the screening part is positive where the hole is screened less well than in the reference. Satellites, vibrations and surfaces are left out.", "The level's depth is from the crystal's own cell, and the screening part from two runs of the supercell with the same settings, with the hole and without. There the hole's atom is a species of its own, and the others may have softer PAW files.", "The reference was calculated at its measured structure."], "structure": {"cell": {"a": 6.347, "b": 8.978, "c": 8.981}, "sites": [["Ta", "2a", 0, 0, 0], ["W", "2c", 0.5, 0, 0.5], ["W", "2d", 0, 0, 0.5], ["W", "4e", 0.25, 0.25, 0], ["W", "4f", 0.25, 0.25, 0.5], ["W", "8n", 0, 0.2495, 0.2505], ["W", "8o", 0.2513, 0, 0.2519], ["Mo", "2b", 0.5, 0, 0]], "relaxed_in": "r²SCAN", "starting_structure": "a calculated one from the Alexandria database"}, "values": {"binding_energy_from_the_fermi_level_eV": 22.19, "binding_energy_shift_eV": 0.59, "initial_state_part_eV": 0.32, "screening_part_eV": 0.28, "counted_from": "the Fermi level", "reference_counted_from": "the Fermi level"}, "ground_state": {"method": "r²SCAN", "program": "our DFT code", "energy_above_hull_meV_per_atom": 4, "magnetic_order": "none"}, "run_times": {"this_property": ["VASP, r²SCAN ground state with its core levels, 2 runs: 19 s (1 atom, 23×23×23 k-mesh) and 7.1 min (16 atoms, 360 k-points) on 16 vCPUs (AMD EPYC).", "VASP, r²SCAN ΔSCF core-level binding energy from a ground state and a core-hole run, 2 runs: 5.0 min (27 atoms, 4×4×4 k-mesh) and 12 min (48 atoms, 36 k-points) on 16 vCPUs.", "Together these used 6.4 vCPU-hours.", "Its runs, timed or not, include those on its reference."]}}